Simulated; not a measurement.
{"material": "amorphous Zr₆₆Mo₃₄", "family": "amorphous metals", "design": {"base": "Zr", "second": "Mo", "second_percent": 34, "third": null, "third_percent": 0, "fourth": null, "fourth_percent": 0}, "nominal_atomic_percent": {"Mo": 34.0, "Zr": 66.0}, "method": "One cell of this glass, which learned potentials quenched from the melt and DFT then relaxed. One cell's values scatter about the glass's. So fast a quench leaves more disorder than a real glass has, and the composition may really crystallise or unmix. VASP then calculated the cells in r²SCAN at one k-point, without spin. A cell counts as relaxed if no force is over 0.15 eV/Å. For the moduli, our DFT code relaxed the atoms of this cell further, to a tolerance of 0.01 eV/Å, in r²SCAN at one k-point, at VASP's volume and with spin treated as in VASP. No atom moved by more than 0.04 Å. Our DFT code then relaxed the atoms again under each of six strains, at ±1%. A cell gives no moduli if an atom then moves by over 0.15 Å. One k-point is coarse for a metal, so a finer mesh could move the moduli either way. The moduli are Voigt's averages, an upper bound. Neighbours are counted within the mean of their solid-angle shells, and their means are over the atoms. The mean bond length averages each kind of bond's median. The formation energy is from the elements' crystals and molecules, whose runs had their own cutoff and k-meshes, with no correction.", "check_against_measurements": {"summary": "Against measurements on amorphous metals, this method's mean error, and its root-mean-square error in a change, were: density 3% high and 9% (31 cases); Young's modulus 9% low and 17% (58 cases, and 2 with no value). Over amorphous materials of all sorts, they were 1% high and 2% for 50 bond lengths, and 1% high and 13% for 53 coordination numbers. No formation energy or thermal conductivity was compared. Magnetisations were compared almost only for alloys rich in Fe, Co and Ni. The spins start parallel, so a dilute alloy can keep a moment here and really be no ferromagnet, as Co₄₅Y₅₅ did, with 0.12 T. Moduli for which DFT relaxed the atoms under strain, as here, weren't compared with measurements. In those that were, a learned potential proposed how the atoms shift, which relaxes them less fully, and so gives stiffer values. So this record's method is probably further below measured moduli, on average, than that comparison shows.", "properties": {"density": {"bar": "missed, with an error in a change of 9%, against a bar of 5.5% and 80% for predicting no change", "least_change_taken_as_resolved": "10%"}, "Young's modulus": {"bar": "unchecked", "least_change_taken_as_resolved": "22%"}}}, "atoms_in_the_cell": {"Mo": 34, "Zr": 66}, "density_g_per_cm3": 7.487, "youngs_modulus_gpa": 60.553, "mean_coordination": 12.52, "mean_bond_length_angstrom": 3.096, "formation_energy_ev_per_atom": 0.127, "bulk_modulus_gpa": 116.126, "shear_modulus_gpa": 21.426, "failures": [], "structure_from_the_learned_potential": {"cubic_cell_side_angstrom": 12.738, "positions_angstrom": {"Mo": [[8.871, 3.503, 3.428], [5.619, 8.342, 8.292], [6.003, 0.094, 6.468], [2.922, 4.798, 0.839], [2.283, 11.547, 9.937], [10.907, 6.996, 5.637], [0.458, 5.662, 1.509], [9.364, 2.423, 8.633], [1.869, 0.644, 2.29], [4.688, 2.33, 5.907], [10.137, 11.568, 2.744], [0.18, 12.429, 4.138], [0.545, 0.37, 6.602], [11.27, 6.661, 8.626], [10.998, 0.439, 8.501], [3.516, 4.599, 5.562], [10.299, 4.745, 7.178], [3.586, 1.467, 10.351], [1.758, 5.029, 3.634], [6.377, 8.599, 2.771], [11.228, 2.173, 10.805], [5.928, 1.167, 11.68], [3.363, 2.297, 0.192], [7.592, 9.566, 9.908], [3.648, 9.046, 4.199], [9.349, 7.756, 10.573], [6.144, 1.396, 3.887], [0.211, 11.198, 8.255], [9.548, 9.101, 1.92], [6.651, 11.346, 11.943], [8.539, 0.126, 7.531], [10.132, 7.183, 0.165], [7.803, 4.349, 8.543], [0.96, 6.277, 9.183]], "Zr": [[6.626, 6.644, 10.072], [1.737, 3.814, 11.071], [10.086, 10.164, 8.794], [4.96, 0.335, 1.799], [1.751, 10.07, 12.133], [12.494, 8.363, 0.864], [0.606, 2.975, 1.548], [3.661, 6.228, 9.117], [1.527, 10.448, 5.758], [10.703, 6.673, 2.828], [3.343, 0.009, 4.625], [12.073, 5.587, 11.651], [2.605, 7.707, 1.658], [3.065, 7.337, 6.321], [8.588, 7.414, 7.748], [4.97, 3.951, 10.852], [2.129, 6.961, 11.637], [11.943, 11.776, 10.781], [8.623, 5.593, 5.291], [5.807, 3.481, 1.073], [12.379, 8.533, 7.058], [12.191, 3.621, 8.729], [5.783, 10.861, 4.218], [3.282, 0.247, 7.675], [1.028, 0.814, 12.209], [2.218, 8.957, 8.933], [4.352, 6.254, 3.333], [0.601, 5.377, 6.533], [8.471, 12.677, 4.628], [5.747, 5.023, 7.186], [7.932, 5.449, 12.522], [1.303, 2.425, 5.102], [7.67, 6.468, 2.5], [3.545, 2.859, 3.06], [5.086, 6.523, 0.201], [6.233, 4.148, 4.073], [8.639, 12.624, 10.298], [7.337, 8.539, 12.675], [4.653, 9.125, 10.844], [10.992, 1.467, 3.113], [9.772, 10.28, 12.206], [10.923, 11.385, 5.996], [10.938, 1.945, 6.155], [8.028, 2.7, 11.33], [7.841, 2.616, 6.061], [0.894, 7.421, 4.158], [10.255, 3.877, 0.998], [4.338, 10.188, 6.921], [7.495, 10.367, 7.022], [11.614, 4.344, 4.144], [0.943, 1.21, 9.288], [8.845, 9.032, 4.485], [12.289, 11.545, 1.341], [3.807, 12.11, 12.135], [8.003, 1.504, 1.704], [6.069, 7.782, 5.489], [10.418, 0.769, 0.105], [11.917, 9.585, 3.788], [12.191, 8.604, 10.468], [2.226, 10.686, 2.582], [5.629, 11.693, 9.359], [7.586, 11.162, 1.778], [9.679, 4.996, 10.169], [4.798, 9.805, 1.167], [2.941, 3.379, 8.08], [6.131, 1.962, 8.674]]}}, "structure_relaxed_by_dft": {"cubic_cell_side_angstrom": 12.722, "positions_angstrom": {"Mo": [[8.889, 3.51, 3.258], [5.765, 8.343, 8.413], [5.997, 0.091, 6.498], [2.904, 4.76, 0.805], [2.415, 11.612, 9.853], [10.84, 7.133, 5.596], [0.513, 5.632, 1.48], [9.324, 2.402, 8.583], [1.902, 0.56, 2.204], [4.718, 2.332, 5.869], [10.139, 11.569, 2.743], [0.211, 12.323, 4.075], [0.604, 0.223, 6.478], [11.263, 6.67, 8.639], [10.991, 0.42, 8.484], [3.555, 4.566, 5.49], [10.289, 4.78, 7.173], [3.485, 1.491, 10.219], [1.731, 4.98, 3.633], [6.226, 8.588, 2.853], [11.139, 2.304, 10.891], [5.907, 1.222, 11.632], [3.321, 2.285, 0.155], [7.609, 9.59, 9.927], [3.596, 8.954, 4.253], [9.266, 7.788, 10.617], [6.176, 1.375, 3.829], [0.251, 11.13, 8.23], [9.46, 8.985, 1.914], [6.606, 11.418, 12.048], [8.559, 0.103, 7.536], [10.094, 7.236, 0.213], [7.867, 4.351, 8.386], [0.966, 6.176, 9.18]], "Zr": [[6.74, 6.522, 10.205], [1.653, 3.85, 11.027], [10.084, 10.188, 8.776], [4.981, 0.322, 1.758], [1.716, 10.135, 12.1], [12.57, 8.375, 0.904], [0.648, 2.887, 1.573], [3.778, 6.368, 9.089], [1.565, 10.351, 5.715], [10.787, 6.547, 2.799], [3.351, 0.005, 4.584], [12.019, 5.611, 11.668], [2.703, 7.692, 1.66], [2.992, 7.26, 6.316], [8.57, 7.418, 7.758], [4.85, 4.005, 10.794], [2.114, 6.993, 11.611], [11.954, 11.781, 10.744], [8.616, 5.561, 5.324], [5.766, 3.413, 1.004], [12.448, 8.478, 7.08], [12.138, 3.646, 8.731], [5.737, 10.817, 4.302], [3.336, 0.314, 7.601], [0.979, 0.917, 12.066], [2.115, 8.911, 9.014], [4.348, 6.14, 3.331], [0.545, 5.353, 6.482], [8.491, 12.625, 4.64], [5.785, 5.024, 7.115], [8.005, 5.343, 0.059], [1.316, 2.392, 5.13], [7.746, 6.56, 2.585], [3.581, 2.825, 3.055], [5.101, 6.521, 0.223], [6.296, 4.149, 3.936], [8.588, 12.706, 10.339], [7.265, 8.555, 0.019], [4.609, 9.172, 10.877], [11.024, 1.415, 3.103], [9.679, 10.352, 12.189], [10.94, 11.298, 6.017], [10.999, 1.916, 6.156], [7.971, 2.837, 11.215], [7.87, 2.596, 5.969], [0.835, 7.42, 4.15], [10.414, 3.792, 0.93], [4.252, 10.096, 7.056], [7.437, 10.338, 7.025], [11.574, 4.243, 4.143], [0.875, 1.254, 9.08], [8.766, 9.112, 4.514], [12.273, 11.52, 1.251], [3.756, 12.149, 12.16], [7.983, 1.417, 1.558], [6.023, 7.703, 5.539], [10.396, 0.737, 0.08], [11.812, 9.525, 3.804], [12.062, 8.574, 10.539], [2.137, 10.574, 2.609], [5.631, 11.708, 9.4], [7.572, 11.14, 1.904], [9.654, 5.018, 10.193], [4.742, 9.91, 1.188], [2.907, 3.536, 8.064], [6.091, 1.982, 8.638]]}}, "run_times": ["tight r²SCAN relaxation in our DFT code, 5 runs (100 atoms): 45 to 159 s each on 16 vCPUs (AMD EPYC, Intel Xeon).", "r²SCAN relaxations in our DFT code at a strain of each sign, 28 runs (100 atoms): 77 to 279 s each on 16 vCPUs (AMD EPYC, Intel Xeon)."]}